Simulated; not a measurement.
{"material": "amorphous Ge₀.₆Ga₀.₄O₁.₈ on 4H-SiC", "family": "amorphous insulators on GaN and silicon carbide", "design": {"channel": "4H-SiC", "host": "Ge", "guest": "Ga", "share": 0.4, "nitrogen": 0}, "what": "one periodic stack of amorphous Ge₀.₆Ga₀.₄O₁.₈ and 4H-SiC(0001), with two interfaces", "formula": "Ga16C120Ge24H24O84Si120", "method": "Quenched from the melt with the learned potential PET-MAD, and partly relaxed in r²SCAN with the channel's inner planes held. The barriers use this stack's line-up, HSE06 edges for the channel, and dielectric-dependent PBE0 edges for the vibrating glass. The channel is two mirrored halves, whose backs are capped with hydrogen and face each other across a gap.", "check_against_measurements": {"summary": "Barriers for holes were compared with 18 photoemission values from three groups, mostly of simple oxides on GaN. A change of insulator within one group's values was 0.63 eV off, against 1.03 eV for predicting no change, but among the metal oxides alone it was hardly better than predicting no change. Barriers for electrons failed the same check (1.6 eV off, no better than no change), and oxynitrides, the interface's own dipole and the other properties are unchecked.", "properties": {"barrier for holes": {"bar": "missed, with an error in a change of 0.63 eV, where 0.5 was allowed and predicting no change gives 1.03", "least_change_taken_as_resolved": "0.65 eV"}}, "failed": {"barrier for electrons": "an error in a change of 1.63 eV, against a bar of 0.50 and 1.60 for predicting no change"}}, "known_limit": "Against 12 measured cases on GaN and SiC, ten of this method's conduction edges were within about 0.8 eV, as often high as low. MgO's was about 3 eV too low, and that of an oxide of Al and Ti 1.5 eV too high. So a change in the barrier for electrons between insulators was no better than predicting none.", "caveats": ["By our own rule, a cell is partly crystallised if its cations' strongest Bragg peak is over half a perfect crystal's. Glassy ones have 0.15 to 0.4 of it, and some lie between.", "The hybrid's gaps of these glasses can miss those of real films by about 2 eV either way. Silica's is 9.9 eV against a measured 8.9 (Afanas'ev and Stesmans, 2000), and MgO's barriers on GaN are 2.3 eV for holes and 0.1 for electrons, against a measured 1.2 and 2.8 (Supardan and colleagues, 2019)."], "quench_ps": 14.1, "partly_crystallised": false, "strongest_bragg_peak_of_the_cations": 0.203, "barriers_ev": {"electrons": -0.013, "holes": 2.768}, "r2scan_gap_at_one_k_point_ev": 2.418, "largest_force_left_ev_angstrom": 0.116, "structure_from_learned_potential": {"lattice_angstrom": [[9.228, 5.328, 0.0], [-9.228, 5.328, 0.0], [0.0, 0.0, 46.472]], "sites_fractional": [["Si", 0.0011, 0.507, 0.5907], ["Si", 0.166, 0.8364, 0.5882], ["Si", 0.0051, 0.0059, 0.5893], ["Si", 0.1638, 0.3388, 0.5919], ["Si", 0.3339, 0.6722, 0.591], ["Si", 0.3358, 0.1731, 0.5898], ["Si", 0.5014, 0.5033, 0.5896], ["Si", 0.6711, 0.8398, 0.5903], ["Si", 0.497, 0.9996, 0.59], ["Si", 0.6668, 0.3353, 0.5893], ["Si", 0.8368, 0.67, 0.5905], ["Si", 0.8332, 0.1692, 0.589], ["C", 0.168, 0.6699, 0.5759], ["C", 0.3324, 0.0043, 0.5761], ["C", 0.1698, 0.1754, 0.5768], ["C", 0.3323, 0.5036, 0.578], ["C", 0.5012, 0.8345, 0.5766], ["C", 0.5014, 0.3371, 0.5754], ["C", 0.6693, 0.6706, 0.5773], ["C", 0.8363, 0.0034, 0.5759], ["C", 0.6648, 0.1671, 0.5764], ["C", 0.8345, 0.5027, 0.5765], ["C", 0.0002, 0.8364, 0.5758], ["C", 0.0005, 0.3391, 0.5768], ["Si", 0.1669, 0.6669, 0.5356], ["Si", 0.3332, 0.0009, 0.5356], ["Si", 0.1674, 0.1689, 0.5359], ["Si", 0.3326, 0.5003, 0.5363], ["Si", 0.5, 0.8332, 0.5359], ["Si", 0.5001, 0.3338, 0.5353], ["Si", 0.6673, 0.6674, 0.5361], ["Si", 0.8336, 0.0002, 0.5356], ["Si", 0.666, 0.1665, 0.5357], ["Si", 0.8337, 0.5004, 0.5358], ["Si", 0.9997, 0.8337, 0.5354], ["Si", 0.0004, 0.3347, 0.536], ["C", 0.1667, 0.5, 0.5221], ["C", 0.3333, 0.8333, 0.5221], ["C", 0.1667, 1.0, 0.5221], ["C", 0.3333, 0.3333, 0.5221], ["C", 0.5, 0.6667, 0.5221], ["C", 0.5, 0.1667, 0.5221], ["C", 0.6667, 0.5, 0.5221], ["C", 0.8333, 0.8333, 0.5221], ["C", 0.6667, 1.0, 0.5221], ["C", 0.8333, 0.3333, 0.5221], ["C", 0.0, 0.6667, 0.5221], ["C", 0.0, 0.1667, 0.5221], ["Si", 0.1667, 0.5, 0.4813], ["Si", 0.3333, 0.8333, 0.4813], ["Si", 0.1667, 1.0, 0.4813], ["Si", 0.3333, 0.3333, 0.4813], ["Si", 0.5, 0.6667, 0.4813], ["Si", 0.5, 0.1667, 0.4813], ["Si", 0.6667, 0.5, 0.4813], ["Si", 0.8333, 0.8333, 0.4813], ["Si", 0.6667, 1.0, 0.4813], ["Si", 0.8333, 0.3333, 0.4813], ["Si", 0.0, 0.6667, 0.4813], ["Si", 0.0, 0.1667, 0.4813], ["C", 0.1667, 0.6667, 0.4678], ["C", 0.3333, 0.0, 0.4678], ["C", 0.1667, 0.1667, 0.4678], ["C", 0.3333, 0.5, 0.4678], ["C", 0.5, 0.8333, 0.4678], ["C", 0.5, 0.3333, 0.4678], ["C", 0.6667, 0.6667, 0.4678], ["C", 0.8333, 0.0, 0.4678], ["C", 0.6667, 0.1667, 0.4678], ["C", 0.8333, 0.5, 0.4678], ["C", 0.0, 0.8333, 0.4678], ["C", 0.0, 0.3333, 0.4678], ["Si", 0.1667, 0.6667, 0.4271], ["Si", 0.3333, 0.0, 0.4271], ["Si", 0.1667, 0.1667, 0.4271], ["Si", 0.3333, 0.5, 0.4271], ["Si", 0.5, 0.8333, 0.4271], ["Si", 0.5, 0.3333, 0.4271], ["Si", 0.6667, 0.6667, 0.4271], ["Si", 0.8333, 0.0, 0.4271], ["Si", 0.6667, 0.1667, 0.4271], ["Si", 0.8333, 0.5, 0.4271], ["Si", 0.0, 0.8333, 0.4271], ["Si", 0.0, 0.3333, 0.4271], ["C", 1.0, 0.5, 0.4137], ["C", 0.1667, 0.8333, 0.4137], ["C", 0.0, 0.0, 0.4137], ["C", 0.1667, 0.3333, 0.4137], ["C", 0.3333, 0.6667, 0.4137], ["C", 0.3333, 0.1667, 0.4137], ["C", 0.5, 0.5, 0.4137], ["C", 0.6667, 0.8333, 0.4137], ["C", 0.5, 1.0, 0.4137], ["C", 0.6667, 0.3333, 0.4137], ["C", 0.8333, 0.6667, 0.4137], ["C", 0.8333, 0.1667, 0.4137], ["Si", 1.0, 0.5, 0.373], ["Si", 0.1667, 0.8333, 0.373], ["Si", 0.0, 0.0, 0.373], ["Si", 0.1667, 0.3333, 0.373], ["Si", 0.3333, 0.6667, 0.373], ["Si", 0.3333, 0.1667, 0.373], ["Si", 0.5, 0.5, 0.373], ["Si", 0.6667, 0.8333, 0.373], ["Si", 0.5, 1.0, 0.373], ["Si", 0.6667, 0.3333, 0.373], ["Si", 0.8333, 0.6667, 0.373], ["Si", 0.8333, 0.1667, 0.373], ["C", 0.1667, 0.6667, 0.3594], ["C", 0.3333, 0.0, 0.3594], ["C", 0.1667, 0.1667, 0.3594], ["C", 0.3333, 0.5, 0.3594], ["C", 0.5, 0.8333, 0.3594], ["C", 0.5, 0.3333, 0.3594], ["C", 0.6667, 0.6667, 0.3594], ["C", 0.8333, 0.0, 0.3594], ["C", 0.6667, 0.1667, 0.3594], ["C", 0.8333, 0.5, 0.3594], ["C", 0.0, 0.8333, 0.3594], ["C", 0.0, 0.3333, 0.3594], ["H", 0.1667, 0.6667, 0.3364], ["H", 0.3333, 0.0, 0.3364], ["H", 0.1667, 0.1667, 0.3364], ["H", 0.3333, 0.5, 0.3364], ["H", 0.5, 0.8333, 0.3364], ["H", 0.5, 0.3333, 0.3364], ["H", 0.6667, 0.6667, 0.3364], ["H", 0.8333, 0.0, 0.3364], ["H", 0.6667, 0.1667, 0.3364], ["H", 0.8333, 0.5, 0.3364], ["H", 0.0, 0.8333, 0.3364], ["H", 0.0, 0.3333, 0.3364], ["Si", 0.0035, 0.5035, 0.0004], ["Si", 0.1671, 0.8405, 0.0], ["Si", 0.0033, 0.004, 0.9995], ["Si", 0.1661, 0.3355, 0.9989], ["Si", 0.333, 0.6728, 0.9999], ["Si", 0.3346, 0.1706, 0.0002], ["Si", 0.5045, 0.5116, 0.998], ["Si", 0.6732, 0.8366, 0.0011], ["Si", 0.4991, 0.9975, 0.0015], ["Si", 0.6619, 0.3323, 0.0012], ["Si", 0.8372, 0.6661, 0.9993], ["Si", 0.8326, 0.1733, 0.0002], ["C", 0.1666, 0.6722, 0.0134], ["C", 0.3351, 0.0034, 0.0141], ["C", 0.168, 0.1704, 0.0136], ["C", 0.3339, 0.5041, 0.012], ["C", 0.5027, 0.8334, 0.0142], ["C", 0.4992, 0.3405, 0.0127], ["C", 0.6715, 0.6691, 0.0136], ["C", 0.8375, 0.0076, 0.0127], ["C", 0.6651, 0.1667, 0.014], ["C", 0.8337, 0.4985, 0.0134], ["C", 0.9996, 0.8358, 0.0136], ["C", 0.0008, 0.3362, 0.0136], ["Si", 0.1666, 0.6678, 0.0541], ["Si", 0.3333, 0.0004, 0.0544], ["Si", 0.1669, 0.1674, 0.054], ["Si", 0.3336, 0.5006, 0.0534], ["Si", 0.5002, 0.8328, 0.0545], ["Si", 0.4995, 0.3351, 0.0538], ["Si", 0.6674, 0.6666, 0.054], ["Si", 0.8345, 0.0017, 0.0539], ["Si", 0.6666, 0.1666, 0.0545], ["Si", 0.8335, 0.4999, 0.0541], ["Si", 0.9998, 0.8337, 0.054], ["Si", 0.0001, 0.3337, 0.0542], ["C", 0.1667, 0.5, 0.0676], ["C", 0.3333, 0.8333, 0.0676], ["C", 0.1667, 1.0, 0.0676], ["C", 0.3333, 0.3333, 0.0676], ["C", 0.5, 0.6667, 0.0676], ["C", 0.5, 0.1667, 0.0676], ["C", 0.6667, 0.5, 0.0676], ["C", 0.8333, 0.8333, 0.0676], ["C", 0.6667, 1.0, 0.0676], ["C", 0.8333, 0.3333, 0.0676], ["C", 0.0, 0.6667, 0.0676], ["C", 0.0, 0.1667, 0.0676], ["Si", 0.1667, 0.5, 0.1084], ["Si", 0.3333, 0.8333, 0.1084], ["Si", 0.1667, 1.0, 0.1084], ["Si", 0.3333, 0.3333, 0.1084], ["Si", 0.5, 0.6667, 0.1084], ["Si", 0.5, 0.1667, 0.1084], ["Si", 0.6667, 0.5, 0.1084], ["Si", 0.8333, 0.8333, 0.1084], ["Si", 0.6667, 1.0, 0.1084], ["Si", 0.8333, 0.3333, 0.1084], ["Si", 0.0, 0.6667, 0.1084], ["Si", 0.0, 0.1667, 0.1084], ["C", 0.1667, 0.6667, 0.1219], ["C", 0.3333, 0.0, 0.1219], ["C", 0.1667, 0.1667, 0.1219], ["C", 0.3333, 0.5, 0.1219], ["C", 0.5, 0.8333, 0.1219], ["C", 0.5, 0.3333, 0.1219], ["C", 0.6667, 0.6667, 0.1219], ["C", 0.8333, 0.0, 0.1219], ["C", 0.6667, 0.1667, 0.1219], ["C", 0.8333, 0.5, 0.1219], ["C", 0.0, 0.8333, 0.1219], ["C", 0.0, 0.3333, 0.1219], ["Si", 0.1667, 0.6667, 0.1626], ["Si", 0.3333, 0.0, 0.1626], ["Si", 0.1667, 0.1667, 0.1626], ["Si", 0.3333, 0.5, 0.1626], ["Si", 0.5, 0.8333, 0.1626], ["Si", 0.5, 0.3333, 0.1626], ["Si", 0.6667, 0.6667, 0.1626], ["Si", 0.8333, 0.0, 0.1626], ["Si", 0.6667, 0.1667, 0.1626], ["Si", 0.8333, 0.5, 0.1626], ["Si", 0.0, 0.8333, 0.1626], ["Si", 0.0, 0.3333, 0.1626], ["C", 1.0, 0.5, 0.176], ["C", 0.1667, 0.8333, 0.176], ["C", 0.0, 0.0, 0.176], ["C", 0.1667, 0.3333, 0.176], ["C", 0.3333, 0.6667, 0.176], ["C", 0.3333, 0.1667, 0.176], ["C", 0.5, 0.5, 0.176], ["C", 0.6667, 0.8333, 0.176], ["C", 0.5, 1.0, 0.176], ["C", 0.6667, 0.3333, 0.176], ["C", 0.8333, 0.6667, 0.176], ["C", 0.8333, 0.1667, 0.176], ["Si", 1.0, 0.5, 0.2167], ["Si", 0.1667, 0.8333, 0.2167], ["Si", 0.0, 0.0, 0.2167], ["Si", 0.1667, 0.3333, 0.2167], ["Si", 0.3333, 0.6667, 0.2167], ["Si", 0.3333, 0.1667, 0.2167], ["Si", 0.5, 0.5, 0.2167], ["Si", 0.6667, 0.8333, 0.2167], ["Si", 0.5, 1.0, 0.2167], ["Si", 0.6667, 0.3333, 0.2167], ["Si", 0.8333, 0.6667, 0.2167], ["Si", 0.8333, 0.1667, 0.2167], ["C", 0.1667, 0.6667, 0.2303], ["C", 0.3333, 0.0, 0.2303], ["C", 0.1667, 0.1667, 0.2303], ["C", 0.3333, 0.5, 0.2303], ["C", 0.5, 0.8333, 0.2303], ["C", 0.5, 0.3333, 0.2303], ["C", 0.6667, 0.6667, 0.2303], ["C", 0.8333, 0.0, 0.2303], ["C", 0.6667, 0.1667, 0.2303], ["C", 0.8333, 0.5, 0.2303], ["C", 0.0, 0.8333, 0.2303], ["C", 0.0, 0.3333, 0.2303], ["H", 0.1667, 0.6667, 0.2533], ["H", 0.3333, 0.0, 0.2533], ["H", 0.1667, 0.1667, 0.2533], ["H", 0.3333, 0.5, 0.2533], ["H", 0.5, 0.8333, 0.2533], ["H", 0.5, 0.3333, 0.2533], ["H", 0.6667, 0.6667, 0.2533], ["H", 0.8333, 0.0, 0.2533], ["H", 0.6667, 0.1667, 0.2533], ["H", 0.8333, 0.5, 0.2533], ["H", 0.0, 0.8333, 0.2533], ["H", 0.0, 0.3333, 0.2533], ["O", 0.5228, 0.9192, 0.7183], ["O", 0.6917, 0.8417, 0.9665], ["O", 0.9066, 0.0435, 0.669], ["O", 0.1437, 0.9396, 0.7995], ["Ge", 0.5806, 0.0867, 0.8819], ["O", 0.5159, 0.7718, 0.9227], ["Ge", 0.2748, 0.0302, 0.7005], ["Ga", 0.3225, 0.8518, 0.6454], ["O", 0.0067, 0.6689, 0.8201], ["O", 0.569, 0.1356, 0.8152], ["O", 0.6922, 0.4779, 0.8809], ["O", 0.3227, 0.677, 0.6269], ["O", 0.4672, 0.1655, 0.8726], ["O", 0.1427, 0.282, 0.802], ["Ge", 0.5166, 0.9655, 0.7985], ["O", 0.4469, 0.361, 0.8416], ["Ge", 0.9932, 0.678, 0.6481], ["Ge", 0.903, 0.3201, 0.7114], ["O", 0.3051, 0.5202, 0.6811], ["O", 0.6796, 0.8434, 0.6254], ["O", 0.4795, 0.5468, 0.8882], ["O", 0.1924, 0.8685, 0.7219], ["O", 0.719, 0.4103, 0.8257], ["Ga", 0.014, 0.3439, 0.9432], ["Ge", 0.6689, 0.6321, 0.8816], ["O", 0.7368, 0.2396, 0.8698], ["O", 0.9952, 0.2799, 0.9069], ["Ge", 0.4234, 0.8416, 0.9416], ["Ga", 0.0501, 0.9958, 0.6608], ["Ge", 0.9895, 0.9031, 0.7792], ["O", 0.0363, 0.0656, 0.7585], ["O", 0.7202, 0.2799, 0.7014], ["O", 0.8302, 0.1659, 0.6235], ["Ge", 0.7191, 0.9316, 0.6582], ["O", 0.0391, 0.8312, 0.6716], ["O", 0.5179, 0.5403, 0.9627], ["Ge", 0.5956, 0.8004, 0.7162], ["O", 0.5401, 0.9212, 0.8713], ["O", 0.8906, 0.5711, 0.6801], ["Ga", 0.4185, 0.7697, 0.8479], ["Ge", 0.7183, 0.2479, 0.7923], ["O", 0.8299, 0.1976, 0.9636], ["O", 0.4354, 0.6181, 0.8332], ["O", 0.1845, 0.3742, 0.7374], ["O", 0.1684, 0.8585, 0.9646], ["O", 0.6252, 0.6125, 0.7885], ["O", 0.6631, 0.312, 0.7635], ["O", 0.1514, 0.3331, 0.9642], ["Ga", 0.0702, 0.6576, 0.7066], ["O", 0.9022, 0.3675, 0.7999], ["O", 0.8308, 0.3919, 0.9236], ["O", 0.735, 0.7049, 0.916], ["O", 0.3506, 0.1895, 0.6255], ["Ge", 0.5929, 0.3478, 0.8547], ["O", 0.5746, 0.8617, 0.8161], ["Ga", 0.2509, 0.0727, 0.8764], ["O", 0.2619, 0.6658, 0.8731], ["Ge", 0.5182, 0.3061, 0.7455], ["Ge", 0.1741, 0.0158, 0.9481], ["O", 0.1583, 0.0951, 0.8468], ["O", 0.4998, 0.4924, 0.6249], ["O", 0.7357, 0.7393, 0.8515], ["Ge", 0.9114, 0.485, 0.8277], ["O", 0.3259, 0.1606, 0.9651], ["O", 0.8679, 0.1643, 0.7287], ["O", 0.1804, 0.0496, 0.9123], ["Ge", 0.2928, 0.5278, 0.7179], ["O", 0.9603, 0.4874, 0.7273], ["O", 0.0104, 0.5265, 0.6266], ["O", 0.6562, 0.3381, 0.6245], ["O", 0.2011, 0.366, 0.8614], ["O", 0.0275, 0.683, 0.909], ["O", 0.4451, 0.1486, 0.7203], ["O", 0.0186, 0.0068, 0.9643], ["O", 0.6374, 0.486, 0.729], ["O", 0.8439, 0.6543, 0.9646], ["O", 0.4726, 0.6326, 0.7312], ["O", 0.921, 0.7469, 0.7579], ["O", 0.478, 0.9815, 0.6242], ["Ga", 0.8385, 0.0393, 0.7593], ["O", 0.7074, 0.0816, 0.7788], ["Ga", 0.7218, 0.658, 0.7558], ["O", 0.9325, 0.1729, 0.8489], ["O", 0.9868, 0.467, 0.8594], ["Ga", 0.7095, 0.4489, 0.6938], ["Ga", 0.9693, 0.2222, 0.6499], ["O", 0.1456, 0.3492, 0.6284], ["Ge", 0.1651, 0.8347, 0.8256], ["O", 0.1622, 0.6828, 0.6688], ["Ga", 0.6707, 0.7535, 0.8149], ["Ge", 0.5066, 0.344, 0.6397], ["Ge", 0.6102, 0.7001, 0.9411], ["Ga", 0.5702, 0.0893, 0.6948], ["O", 0.8537, 0.6735, 0.6256], ["O", 0.2371, 0.6583, 0.7263], ["O", 0.6029, 0.0949, 0.9196], ["Ge", 0.3844, 0.4739, 0.856], ["O", 0.1601, 0.8278, 0.6239], ["O", 0.6488, 0.7825, 0.682], ["O", 0.7346, 0.8492, 0.7414], ["O", 0.025, 0.0234, 0.6235], ["O", 0.8461, 0.9135, 0.7962], ["O", 0.012, 0.5033, 0.9645], ["Ge", 0.1913, 0.7531, 0.8919], ["Ga", 0.9173, 0.579, 0.9388], ["Ge", 0.108, 0.2203, 0.8368], ["O", 0.666, 0.0512, 0.6679], ["O", 0.1834, 0.8763, 0.8644], ["Ge", 0.7067, 0.2387, 0.9421], ["O", 0.4007, 0.9401, 0.7705], ["O", 0.192, 0.1186, 0.6867], ["Ge", 0.926, 0.2932, 0.8739], ["O", 0.6376, 0.3116, 0.9664], ["O", 0.3282, 0.6913, 0.9652], ["O", 0.3354, 0.8489, 0.8221], ["O", 0.5336, 0.3629, 0.6759], ["O", 0.3728, 0.2794, 0.7647], ["Ga", 0.185, 0.5239, 0.6531], ["O", 0.3229, 0.8784, 0.9167], ["Ga", 0.344, 0.8456, 0.7379], ["O", 0.3805, 0.9908, 0.6762], ["O", 0.5023, 0.9896, 0.9663], ["O", 0.004, 0.3555, 0.678], ["Ga", 0.1932, 0.2603, 0.766]]}, "structure_after_r2scan": {"lattice_angstrom": [[9.228, 5.328, 0.0], [-9.228, 5.328, 0.0], [0.0, 0.0, 46.472]], "sites_fractional": [["Si", 0.9994, 0.5015, 0.5901], ["Si", 0.1667, 0.8322, 0.5887], ["Si", 0.0052, 0.005, 0.5894], ["Si", 0.1644, 0.3355, 0.5904], ["Si", 0.3335, 0.667, 0.5903], ["Si", 0.3356, 0.1693, 0.5894], ["Si", 0.5013, 0.4996, 0.5896], ["Si", 0.6704, 0.8342, 0.5898], ["Si", 0.4983, 0.9992, 0.5889], ["Si", 0.6666, 0.3334, 0.589], ["Si", 0.8382, 0.6671, 0.5914], ["Si", 0.8301, 0.1653, 0.5888], ["C", 0.1675, 0.6661, 0.5759], ["C", 0.3314, 0.0007, 0.5758], ["C", 0.1695, 0.1717, 0.5764], ["C", 0.3333, 0.5007, 0.5775], ["C", 0.5015, 0.832, 0.5766], ["C", 0.5008, 0.3342, 0.5752], ["C", 0.6698, 0.6665, 0.5773], ["C", 0.8357, 0.0004, 0.576], ["C", 0.6651, 0.1664, 0.5759], ["C", 0.8342, 0.5007, 0.5765], ["C", 0.001, 0.8352, 0.5768], ["C", 0.9991, 0.3346, 0.5765], ["Si", 0.1669, 0.6663, 0.5355], ["Si", 0.3327, 0.0002, 0.5354], ["Si", 0.1673, 0.168, 0.5356], ["Si", 0.333, 0.5, 0.536], ["Si", 0.5001, 0.8326, 0.5358], ["Si", 0.5, 0.3333, 0.5353], ["Si", 0.6677, 0.6663, 0.5361], ["Si", 0.8337, 0.9997, 0.5356], ["Si", 0.6662, 0.1666, 0.5355], ["Si", 0.8335, 0.5002, 0.5358], ["Si", 0.9998, 0.8336, 0.5358], ["Si", 0.9999, 0.3339, 0.5357], ["C", 0.1667, 0.5, 0.5221], ["C", 0.3333, 0.8333, 0.5221], ["C", 0.1667, 1.0, 0.5221], ["C", 0.3333, 0.3333, 0.5221], ["C", 0.5, 0.6667, 0.5221], ["C", 0.5, 0.1667, 0.5221], ["C", 0.6667, 0.5, 0.5221], ["C", 0.8333, 0.8333, 0.5221], ["C", 0.6667, 1.0, 0.5221], ["C", 0.8333, 0.3333, 0.5221], ["C", 0.0, 0.6667, 0.5221], ["C", 0.0, 0.1667, 0.5221], ["Si", 0.1667, 0.5, 0.4813], ["Si", 0.3333, 0.8333, 0.4813], ["Si", 0.1667, 1.0, 0.4813], ["Si", 0.3333, 0.3333, 0.4813], ["Si", 0.5, 0.6667, 0.4813], ["Si", 0.5, 0.1667, 0.4813], ["Si", 0.6667, 0.5, 0.4813], ["Si", 0.8333, 0.8333, 0.4813], ["Si", 0.6667, 1.0, 0.4813], ["Si", 0.8333, 0.3333, 0.4813], ["Si", 0.0, 0.6667, 0.4813], ["Si", 0.0, 0.1667, 0.4813], ["C", 0.1667, 0.6667, 0.4678], ["C", 0.3333, 0.0, 0.4678], ["C", 0.1667, 0.1667, 0.4678], ["C", 0.3333, 0.5, 0.4678], ["C", 0.5, 0.8333, 0.4678], ["C", 0.5, 0.3333, 0.4678], ["C", 0.6667, 0.6667, 0.4678], ["C", 0.8333, 0.0, 0.4678], ["C", 0.6667, 0.1667, 0.4678], ["C", 0.8333, 0.5, 0.4678], ["C", 0.0, 0.8333, 0.4678], ["C", 0.0, 0.3333, 0.4678], ["Si", 0.1667, 0.6667, 0.4271], ["Si", 0.3333, 0.0, 0.4271], ["Si", 0.1667, 0.1667, 0.4271], ["Si", 0.3333, 0.5, 0.4271], ["Si", 0.5, 0.8333, 0.4271], ["Si", 0.5, 0.3333, 0.4271], ["Si", 0.6667, 0.6667, 0.4271], ["Si", 0.8333, 0.0, 0.4271], ["Si", 0.6667, 0.1667, 0.4271], ["Si", 0.8333, 0.5, 0.4271], ["Si", 0.0, 0.8333, 0.4271], ["Si", 0.0, 0.3333, 0.4271], ["C", 1.0, 0.5, 0.4137], ["C", 0.1667, 0.8333, 0.4137], ["C", 0.0, 0.0, 0.4137], ["C", 0.1667, 0.3333, 0.4137], ["C", 0.3333, 0.6667, 0.4137], ["C", 0.3333, 0.1667, 0.4137], ["C", 0.5, 0.5, 0.4137], ["C", 0.6667, 0.8333, 0.4137], ["C", 0.5, 1.0, 0.4137], ["C", 0.6667, 0.3333, 0.4137], ["C", 0.8333, 0.6667, 0.4137], ["C", 0.8333, 0.1667, 0.4137], ["Si", 1.0, 0.5, 0.373], ["Si", 0.1667, 0.8333, 0.373], ["Si", 0.0, 0.0, 0.373], ["Si", 0.1667, 0.3333, 0.373], ["Si", 0.3333, 0.6667, 0.373], ["Si", 0.3333, 0.1667, 0.373], ["Si", 0.5, 0.5, 0.373], ["Si", 0.6667, 0.8333, 0.373], ["Si", 0.5, 1.0, 0.373], ["Si", 0.6667, 0.3333, 0.373], ["Si", 0.8333, 0.6667, 0.373], ["Si", 0.8333, 0.1667, 0.373], ["C", 0.1667, 0.6667, 0.3594], ["C", 0.3333, 0.0, 0.3594], ["C", 0.1667, 0.1667, 0.3594], ["C", 0.3333, 0.5, 0.3594], ["C", 0.5, 0.8333, 0.3594], ["C", 0.5, 0.3333, 0.3594], ["C", 0.6667, 0.6667, 0.3594], ["C", 0.8333, 0.0, 0.3594], ["C", 0.6667, 0.1667, 0.3594], ["C", 0.8333, 0.5, 0.3594], ["C", 0.0, 0.8333, 0.3594], ["C", 0.0, 0.3333, 0.3594], ["H", 0.1667, 0.6667, 0.3364], ["H", 0.3333, 0.0, 0.3364], ["H", 0.1667, 0.1667, 0.3364], ["H", 0.3333, 0.5, 0.3364], ["H", 0.5, 0.8333, 0.3364], ["H", 0.5, 0.3333, 0.3364], ["H", 0.6667, 0.6667, 0.3364], ["H", 0.8333, 0.0, 0.3364], ["H", 0.6667, 0.1667, 0.3364], ["H", 0.8333, 0.5, 0.3364], ["H", 0.0, 0.8333, 0.3364], ["H", 0.0, 0.3333, 0.3364], ["Si", 0.0009, 0.4979, 0.0006], ["Si", 0.1649, 0.8354, 0.9999], ["Si", 0.0013, 0.9994, 0.9993], ["Si", 0.1623, 0.331, 0.9985], ["Si", 0.3314, 0.6692, 0.0001], ["Si", 0.3321, 0.1663, 0.9998], ["Si", 0.5006, 0.5056, 0.9986], ["Si", 0.671, 0.8318, 0.0011], ["Si", 0.4979, 0.9945, 0.0019], ["Si", 0.66, 0.3273, 0.0008], ["Si", 0.8338, 0.6604, 0.9992], ["Si", 0.8301, 0.1665, 0.001], ["C", 0.1645, 0.6678, 0.0133], ["C", 0.3333, 0.9997, 0.0138], ["C", 0.1662, 0.1669, 0.0132], ["C", 0.3307, 0.4999, 0.012], ["C", 0.5015, 0.8304, 0.0142], ["C", 0.4975, 0.3357, 0.0124], ["C", 0.6689, 0.6647, 0.0136], ["C", 0.8353, 0.002, 0.0128], ["C", 0.6634, 0.1632, 0.0142], ["C", 0.8313, 0.494, 0.0133], ["C", 0.9971, 0.8311, 0.0133], ["C", 0.9981, 0.3313, 0.0138], ["Si", 0.1661, 0.6671, 0.0541], ["Si", 0.3329, 0.9998, 0.0543], ["Si", 0.1666, 0.1669, 0.0538], ["Si", 0.3328, 0.4997, 0.0534], ["Si", 0.5001, 0.8323, 0.0545], ["Si", 0.4992, 0.3342, 0.0537], ["Si", 0.6671, 0.6659, 0.054], ["Si", 0.8343, 0.0006, 0.054], ["Si", 0.6663, 0.1661, 0.0546], ["Si", 0.8329, 0.4989, 0.054], ["Si", 0.9992, 0.8328, 0.0539], ["Si", 0.9997, 0.3328, 0.0542], ["C", 0.1667, 0.5, 0.0676], ["C", 0.3333, 0.8333, 0.0676], ["C", 0.1667, 1.0, 0.0676], ["C", 0.3333, 0.3333, 0.0676], ["C", 0.5, 0.6667, 0.0676], ["C", 0.5, 0.1667, 0.0676], ["C", 0.6667, 0.5, 0.0676], ["C", 0.8333, 0.8333, 0.0676], ["C", 0.6667, 1.0, 0.0676], ["C", 0.8333, 0.3333, 0.0676], ["C", 0.0, 0.6667, 0.0676], ["C", 0.0, 0.1667, 0.0676], ["Si", 0.1667, 0.5, 0.1084], ["Si", 0.3333, 0.8333, 0.1084], ["Si", 0.1667, 1.0, 0.1084], ["Si", 0.3333, 0.3333, 0.1084], ["Si", 0.5, 0.6667, 0.1084], ["Si", 0.5, 0.1667, 0.1084], ["Si", 0.6667, 0.5, 0.1084], ["Si", 0.8333, 0.8333, 0.1084], ["Si", 0.6667, 1.0, 0.1084], ["Si", 0.8333, 0.3333, 0.1084], ["Si", 0.0, 0.6667, 0.1084], ["Si", 0.0, 0.1667, 0.1084], ["C", 0.1667, 0.6667, 0.1219], ["C", 0.3333, 0.0, 0.1219], ["C", 0.1667, 0.1667, 0.1219], ["C", 0.3333, 0.5, 0.1219], ["C", 0.5, 0.8333, 0.1219], ["C", 0.5, 0.3333, 0.1219], ["C", 0.6667, 0.6667, 0.1219], ["C", 0.8333, 0.0, 0.1219], ["C", 0.6667, 0.1667, 0.1219], ["C", 0.8333, 0.5, 0.1219], ["C", 0.0, 0.8333, 0.1219], ["C", 0.0, 0.3333, 0.1219], ["Si", 0.1667, 0.6667, 0.1626], ["Si", 0.3333, 0.0, 0.1626], ["Si", 0.1667, 0.1667, 0.1626], ["Si", 0.3333, 0.5, 0.1626], ["Si", 0.5, 0.8333, 0.1626], ["Si", 0.5, 0.3333, 0.1626], ["Si", 0.6667, 0.6667, 0.1626], ["Si", 0.8333, 0.0, 0.1626], ["Si", 0.6667, 0.1667, 0.1626], ["Si", 0.8333, 0.5, 0.1626], ["Si", 0.0, 0.8333, 0.1626], ["Si", 0.0, 0.3333, 0.1626], ["C", 1.0, 0.5, 0.176], ["C", 0.1667, 0.8333, 0.176], ["C", 0.0, 0.0, 0.176], ["C", 0.1667, 0.3333, 0.176], ["C", 0.3333, 0.6667, 0.176], ["C", 0.3333, 0.1667, 0.176], ["C", 0.5, 0.5, 0.176], ["C", 0.6667, 0.8333, 0.176], ["C", 0.5, 1.0, 0.176], ["C", 0.6667, 0.3333, 0.176], ["C", 0.8333, 0.6667, 0.176], ["C", 0.8333, 0.1667, 0.176], ["Si", 1.0, 0.5, 0.2167], ["Si", 0.1667, 0.8333, 0.2167], ["Si", 0.0, 0.0, 0.2167], ["Si", 0.1667, 0.3333, 0.2167], ["Si", 0.3333, 0.6667, 0.2167], ["Si", 0.3333, 0.1667, 0.2167], ["Si", 0.5, 0.5, 0.2167], ["Si", 0.6667, 0.8333, 0.2167], ["Si", 0.5, 1.0, 0.2167], ["Si", 0.6667, 0.3333, 0.2167], ["Si", 0.8333, 0.6667, 0.2167], ["Si", 0.8333, 0.1667, 0.2167], ["C", 0.1667, 0.6667, 0.2303], ["C", 0.3333, 0.0, 0.2303], ["C", 0.1667, 0.1667, 0.2303], ["C", 0.3333, 0.5, 0.2303], ["C", 0.5, 0.8333, 0.2303], ["C", 0.5, 0.3333, 0.2303], ["C", 0.6667, 0.6667, 0.2303], ["C", 0.8333, 0.0, 0.2303], ["C", 0.6667, 0.1667, 0.2303], ["C", 0.8333, 0.5, 0.2303], ["C", 0.0, 0.8333, 0.2303], ["C", 0.0, 0.3333, 0.2303], ["H", 0.1667, 0.6667, 0.2533], ["H", 0.3333, 0.0, 0.2533], ["H", 0.1667, 0.1667, 0.2533], ["H", 0.3333, 0.5, 0.2533], ["H", 0.5, 0.8333, 0.2533], ["H", 0.5, 0.3333, 0.2533], ["H", 0.6667, 0.6667, 0.2533], ["H", 0.8333, 0.0, 0.2533], ["H", 0.6667, 0.1667, 0.2533], ["H", 0.8333, 0.5, 0.2533], ["H", 0.0, 0.8333, 0.2533], ["H", 0.0, 0.3333, 0.2533], ["O", 0.5064, 0.8654, 0.7181], ["O", 0.6897, 0.8334, 0.9663], ["O", 0.892, 0.0104, 0.6688], ["O", 0.1398, 0.8797, 0.7966], ["Ge", 0.574, 0.0479, 0.8813], ["O", 0.5141, 0.7607, 0.9228], ["Ge", 0.2363, 0.959, 0.6976], ["Ga", 0.3342, 0.8394, 0.6421], ["O", 0.9903, 0.6196, 0.822], ["O", 0.5735, 0.0813, 0.8135], ["O", 0.6565, 0.4258, 0.8855], ["O", 0.3228, 0.6654, 0.6269], ["O", 0.4573, 0.1219, 0.871], ["O", 0.127, 0.224, 0.8015], ["Ge", 0.4878, 0.8991, 0.8022], ["O", 0.4268, 0.3186, 0.8429], ["Ge", 0.9925, 0.6537, 0.6491], ["Ge", 0.8856, 0.2701, 0.7059], ["O", 0.2946, 0.4835, 0.681], ["O", 0.6794, 0.8245, 0.6247], ["O", 0.447, 0.5054, 0.8889], ["O", 0.1766, 0.8113, 0.7226], ["O", 0.703, 0.3737, 0.829], ["Ga", 0.9984, 0.3244, 0.9425], ["Ge", 0.6363, 0.5821, 0.884], ["O", 0.7337, 0.1961, 0.8702], ["O", 0.9817, 0.2386, 0.908], ["Ge", 0.4277, 0.8386, 0.9416], ["Ga", 0.0427, 0.9745, 0.6609], ["Ge", 0.9767, 0.8452, 0.7797], ["O", 0.0241, 0.0091, 0.7582], ["O", 0.7053, 0.2359, 0.6962], ["O", 0.8227, 0.1582, 0.6234], ["Ge", 0.7069, 0.89, 0.6593], ["O", 0.0524, 0.8189, 0.6723], ["O", 0.5097, 0.5287, 0.9632], ["Ge", 0.5846, 0.7513, 0.7161], ["O", 0.5276, 0.8816, 0.87], ["O", 0.8803, 0.5529, 0.6816], ["Ga", 0.3971, 0.7144, 0.8518], ["Ge", 0.7186, 0.1784, 0.7888], ["O", 0.8215, 0.1778, 0.9644], ["O", 0.376, 0.5543, 0.8336], ["O", 0.1828, 0.3172, 0.7368], ["O", 0.1671, 0.8527, 0.9644], ["O", 0.6095, 0.5668, 0.7888], ["O", 0.648, 0.2286, 0.7601], ["O", 0.142, 0.3253, 0.9638], ["Ga", 0.0581, 0.6037, 0.7077], ["O", 0.8841, 0.3259, 0.7995], ["O", 0.828, 0.3607, 0.9252], ["O", 0.714, 0.6717, 0.9163], ["O", 0.3483, 0.1835, 0.6251], ["Ge", 0.5741, 0.3099, 0.8563], ["O", 0.5594, 0.8016, 0.817], ["Ga", 0.2404, 0.0309, 0.8761], ["O", 0.246, 0.6222, 0.8783], ["Ge", 0.5049, 0.2399, 0.7452], ["Ge", 0.1703, 0.0076, 0.9482], ["O", 0.1452, 0.0346, 0.8446], ["O", 0.4976, 0.4858, 0.6249], ["O", 0.7008, 0.6768, 0.8528], ["Ge", 0.8903, 0.4329, 0.8289], ["O", 0.3224, 0.1545, 0.9645], ["O", 0.8479, 0.1091, 0.7212], ["O", 0.1771, 0.0302, 0.9117], ["Ge", 0.2833, 0.4762, 0.7181], ["O", 0.9427, 0.4284, 0.7252], ["O", 0.0045, 0.5125, 0.6259], ["O", 0.6555, 0.3364, 0.6242], ["O", 0.1731, 0.2918, 0.8629], ["O", 0.0118, 0.652, 0.9102], ["O", 0.4261, 0.0913, 0.7191], ["O", 0.0154, 0.0004, 0.9639], ["O", 0.6275, 0.4271, 0.7308], ["O", 0.8352, 0.6414, 0.9643], ["O", 0.4656, 0.5807, 0.7304], ["O", 0.9037, 0.6924, 0.7572], ["O", 0.4809, 0.9867, 0.623], ["Ga", 0.8429, 0.0004, 0.7517], ["O", 0.7374, 0.0319, 0.7783], ["Ga", 0.7042, 0.598, 0.7562], ["O", 0.9133, 0.1126, 0.8489], ["O", 0.9821, 0.4145, 0.8579], ["Ga", 0.7003, 0.4113, 0.6937], ["Ga", 0.9712, 0.186, 0.6453], ["O", 0.1468, 0.3393, 0.6268], ["Ge", 0.1471, 0.7863, 0.8269], ["O", 0.1443, 0.641, 0.6699], ["Ga", 0.6716, 0.7111, 0.8151], ["Ge", 0.5037, 0.3366, 0.6396], ["Ge", 0.604, 0.6874, 0.9422], ["Ga", 0.5491, 0.0412, 0.6954], ["O", 0.8623, 0.6717, 0.6268], ["O", 0.2223, 0.6012, 0.7283], ["O", 0.5935, 0.0645, 0.9192], ["Ge", 0.352, 0.4212, 0.8571], ["O", 0.1637, 0.8165, 0.6244], ["O", 0.6468, 0.7392, 0.6822], ["O", 0.7264, 0.8016, 0.7408], ["O", 0.0271, 0.0336, 0.6245], ["O", 0.8567, 0.8531, 0.8034], ["O", 0.0065, 0.4923, 0.9648], ["Ge", 0.1784, 0.7179, 0.895], ["Ga", 0.9003, 0.551, 0.9402], ["Ge", 0.0853, 0.1548, 0.8358], ["O", 0.6228, 0.9836, 0.667], ["O", 0.1716, 0.8322, 0.8654], ["Ge", 0.6917, 0.2073, 0.9433], ["O", 0.4016, 0.8873, 0.7706], ["O", 0.1844, 0.0829, 0.6882], ["Ge", 0.9214, 0.2429, 0.8737], ["O", 0.6356, 0.3009, 0.9658], ["O", 0.3301, 0.6907, 0.9653], ["O", 0.3197, 0.7989, 0.8244], ["O", 0.5276, 0.3483, 0.6759], ["O", 0.366, 0.2198, 0.7662], ["Ga", 0.1803, 0.4979, 0.653], ["O", 0.3163, 0.8589, 0.9163], ["Ga", 0.3307, 0.7913, 0.7385], ["O", 0.3621, 0.9406, 0.6759], ["O", 0.5069, 0.9902, 0.9662], ["O", 0.9962, 0.3152, 0.6744], ["Ga", 0.1888, 0.2056, 0.7662]]}, "definitions": "The barrier for holes is the channel's valence edge less the insulator's, and that for electrons is the insulator's conduction edge less the channel's. By our own rule, the glass's valence edge passes over one filled level for every 20 anions, which in oxides usually puts it 0.2 to 0.7 eV under the highest, and with nitrogen can put it further. Its conduction edge passes over up to as many empty levels that are spread over fewer than ten atoms.", "run_times": ["r²SCAN and HSE06 on the channel's crystal (8 atoms): 8 s on 16 vCPUs (Intel Xeon).", "melt, quench and vibrations of the glass with PET-MAD, 6 runs (112 atoms): 1,883 to 3,172 s each on 4 vCPUs (AMD EPYC).", "r²SCAN relaxation of the glass in the DFT code, 6 runs (112 atoms): 170 to 503 s each on 16 vCPUs (AMD EPYC, Intel Xeon).", "levels of the glass in the DFT code, once with HSE06 and twice with dielectric-dependent PBE0, 6 runs (112 atoms): 434 to 572 s each on 16 vCPUs (AMD EPYC).", "melt and quench of the insulator on the channel with PET-MAD, 10 runs (292 atoms): 1,064 to 2,584 s each on 16 vCPUs (AMD EPYC).", "r²SCAN relaxation of the stack in the DFT code, 10 runs (388 atoms): 235 to 606 s each on 16 vCPUs (AMD EPYC, Intel Xeon)."]}